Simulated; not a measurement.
{"formula": "Si", "space_group": "Ia-3", "property": "Seebeck coefficient against doping and temperature", "of": {"carriers": "electrons"}, "method": {"name": "Boltzmann equation at a constant relaxation time, on HSE06's bands with spin–orbit coupling, as our own script fitted them to its levels and r²SCAN's", "program": "The DFT code and BoltzTraP2 26.3.1", "known_error": "In our tests on five undoped semimetals at 300 K, it had the wrong sign in two, and missed the measured coefficients by 8 to 79 μV/K, while it gave another, Fe₂VAl, a false gap of about 1 eV. In later tests with the DFT code on ScAs and WSi₂, whose bands overlap by over 1 eV, it had the right signs, and missed their small coefficients by up to 7 μV/K. In our tests on 16 doped crystals with gaps under 1 eV in r²SCAN, it missed 66 measured coefficients by 20 μV/K in the median, and nine in ten by under 70."}, "notes": ["BoltzTraP2 interpolated the bands from 83 k-points that symmetry leaves distinct, and misses further points near the edges by about 3 meV.", "Each mass is that of one parabolic band with as many electrons and the same conductivity or Seebeck coefficient. Those are of the electrons alone, and count the undoped crystal's own among them.", "While one sign of carrier conducts, the coefficient depends on how the relaxation time changes with energy, and not on its length. The second set of values has scattering in proportion to the density of states, which in doped crystals missed measurements by more, nearly always falling short, and sometimes had the wrong sign. Among undoped semimetals it had the measured sign in CoSi, NbP, NbAs, TaAs and ScAs, but on r²SCAN's bands not in Fe₂VAl.", "Doping only moves the Fermi level in the static crystal's bands, which is crude at 10²¹ per cm³. Phonon drag and polarons are left out, and whether the crystal can be so doped or so heated isn't calculated."], "caution": "Some of these results are doubtful; see the notes after them.", "structure": {"cell": {"a": 6.647}, "sites": [["Si", "16c", 0.1007, 0.1007, 0.1007]], "relaxed_in": "r²SCAN", "starting_structure": "a calculated one from the Materials Project"}, "values": {"net_doping_per_cm3": [1e+18, 1e+19, 1e+20, 1e+21], "seebeck_coefficient_microvolt_per_K": {"300 K": [-12, -53, -40, -77], "600 K": [4, -18, -80, -113], "900 K": [6, -9, -108, -135]}, "seebeck_coefficient_with_scattering_by_density_of_states_microvolt_per_K": {"300 K": [-91, -105, -21, -13], "600 K": [-82, -86, -39, 9], "900 K": [-59, -61, -47, 14]}, "conductivity_over_relaxation_time_1e18_per_ohm_m_s": {"300 K": [1.8, 1.9, 8.6, 55], "600 K": [4.0, 4.1, 8.3, 55], "900 K": [6.8, 6.8, 9.2, 55]}, "undoped_seebeck_coefficient_microvolt_per_K": {"300 K": -8, "600 K": 6, "900 K": 7}, "undoped_seebeck_coefficient_with_scattering_by_density_of_states_microvolt_per_K": {"300 K": -90, "600 K": -81, "900 K": -59}, "undoped_conductivity_over_relaxation_time_1e18_per_ohm_m_s": {"300 K": 1.8, "600 K": 4.0, "900 K": 6.8}, "undoped_carriers_of_each_sign_per_cm3": {"300 K": 1.3e+19, "600 K": 2.8e+19, "900 K": 4.9e+19}, "fermi_level_above_the_conduction_band_bottom_eV": {"300 K": [0.0, 0.02, 0.17, 0.49], "600 K": [0.02, 0.03, 0.16, 0.48], "900 K": [0.03, 0.04, 0.14, 0.45]}, "conductivity_mass_in_electron_masses": {"300 K": [0.37, 0.36, 0.33, 0.51], "600 K": [0.34, 0.34, 0.35, 0.51], "900 K": [0.36, 0.37, 0.39, 0.52]}, "seebeck_mass_in_electron_masses": {"300 K": [0.51, 0.49, 0.29, 2.7], "600 K": [0.38, 0.37, 0.34, 2.1], "900 K": [0.44, 0.44, 0.52, 1.8]}, "highest_power_factor_over_relaxation_time_1e10_W_per_m_K2_s": {"300 K": 33, "600 K": 71, "900 K": 100}, "doping_at_that_power_factor_per_cm3": {"300 K": 1e+21, "600 K": 1e+21, "900 K": 1e+21}, "seebeck_coefficient_at_that_power_factor_microvolt_per_K": {"300 K": -77, "600 K": -113, "900 K": -135}, "overlap_of_these_bands_eV": 0.02}, "ground_state": {"method": "r²SCAN", "program": "dft", "energy_above_hull_meV_per_atom": 186, "magnetic_order": "none"}, "notes_on_the_results": {"notes": ["The bands are r²SCAN's, corrected by a fit to HSE06's own levels at 76 k-points. Near the edges the fit misses a point that is left out of it by about 16 meV, on average.", "The bands have an overlap of 0.02 eV, against an overlap of 0.09 eV in r²SCAN with spin–orbit coupling. A narrow gap or an overlap can change much with the method, and these results with it.", "Within 0.3 eV of their bottom, the conduction bands have minima at a point near k = (0.96, 0.04, 0.02) (one valley). Here k is in the reciprocal axes of the conventional cell. Near the valence band's top the fit misses one of HSE06's own levels by 88 meV. Valleys with a barrier of under 15 meV between them count as one.", "If the real crystal has a gap, even HSE06 may leave it too narrow or closed, since the structure was relaxed without one, which can move the bonds that set it.", "The undoped crystal's own electrons and holes change the coefficient by 10 μV/K or more up to 10¹⁹ per cm³ at 300 K, up to 10¹⁹ at 600 K and up to 10²⁰ at 900 K, and the second set's often at heavier doping and lower temperature too. Those values, of which some even have their sign reversed, hang on the overlap, and on giving electrons and holes the same relaxation time.", "The undoped values hang on the overlap, and the coefficient above all on the assumption that electrons and holes have the same relaxation time. At 600 and 900 K the two sets disagree even in its sign, so the bands alone don't settle it.", "The highest power factor is sought among the dopings of 10¹⁷ to 10²¹ per cm³ that give the coefficient the carriers' own sign, and leave the Fermi level within 0.5 eV of the overlap. At 300, 600 and 900 K it is still rising at one of those limits. At 300 K its coefficient is under 100 μV/K in size, so the carriers' own conduction of heat would leave a poor thermoelectric.", "The remaining notes are on the crystal's structure and ground state.", "Another structure of this formula, a measured one (COD 4104917) in space group Fd-3m, lies 186 meV per atom below the crystal.", "The ground state's bands, in r²SCAN, touch or overlap only slightly, and that functional can close a real gap."]}, "run_times": {"this_property": ["r²SCAN+SOC single point with band energies, 5 runs (8 atoms, 7×7×7 k-mesh): from 5 s (bands at 8 k-points) to 12 s (bands at 178 k-points) on 16 vCPUs (AMD EPYC), summing to 42 s.", "Gaussian-process model of a hybrid's correction to the bands, 4 runs: 1 to 2 s each on 4 vCPUs (AMD EPYC), summing to 6 s.", "HSE06+SOC single point with band energies, 3 runs (8 atoms, 4×4×4 k-mesh, light settings): from 36 s (bands at 20 k-points) to 49 s (bands at 28 k-points) on 16 vCPUs (AMD EPYC), summing to 2.2 min.", "BoltzTraP2, band interpolation and Boltzmann transport (8 atoms, 5 bands, 83 irreducible k-points): 4 s on 4 vCPUs (AMD EPYC).", "BoltzTraP2, band interpolation and search for valleys (8 atoms, 5 bands, 83 irreducible k-points): 3 s on 4 vCPUs (AMD EPYC).", "Together these used 48 vCPU-minutes."]}}